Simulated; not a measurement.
{"formula": "PdCuAs6", "space_group": "C2/m", "property": "orbital make-up of the electronic states", "method": {"name": "r²SCAN, with Löwdin's projections of the states", "program": "our DFT code", "known_error": "In our tests on 61 crystals, our DFT code and VASP agreed within 0.05 eV on a centre and 1 point on a share nine times in ten, but another choice of orbitals often changes a share by 10 to 60% of itself, and typically moves a centre by 0.1 eV, or by 0.3 for an early metal's d and 0.7 for a metal's p."}, "notes": ["Our DFT code projects the states on free atoms' orbitals, made orthogonal by Löwdin's method, and our own script averages over energy, so counts and shares are approximate.", "A shell's centre is the mean energy of the middle 80% of its filled states, over all its element's atoms, and its marks are the means around their 10% and 90% points. Its count includes its share of the bonds, so a formally empty shell has one too.", "Energies are from the Fermi level, and states are counted down to −12 eV, or −17 for As 4s and As 4p. A shell may have gaps between its marks, so its centre is a mean and needn't be a level. Weight in a distant band can pull a mark far out, and the centre too.", "Densities of states are of both spins, and are converged to about 5%, except beside narrow peaks and in dips. Those at the Fermi level are averaged over about 0.1 eV, so beside a steep edge they take in its tail.", "The rest of the states lies in shells that aren't named, such as most elements' outer s, or in no orbital, as between the atoms. Most metals' empty p shells aren't projected on, so their neighbours' counts and shares take in part of that weight."], "values": {"filled_shells": {"Pd 4d": {"electrons_per_atom": 9.1, "centre_eV": -4.04, "lower_mark_eV": -5.7, "upper_mark_eV": -2.4}, "Cu 3d": {"electrons_per_atom": 9.6, "centre_eV": -3.48, "lower_mark_eV": -4.5, "upper_mark_eV": -2.3}, "As 4s": {"electrons_per_atom": 1.7, "centre_eV": -11.08, "lower_mark_eV": -14.1, "upper_mark_eV": -5.1}, "As 4p": {"electrons_per_atom": 3.3, "centre_eV": -3.77, "lower_mark_eV": -8.3, "upper_mark_eV": -1.1}}, "states_at_the_fermi_level_per_eV_per_atom": 0.45, "mean_states_per_eV_per_atom_in_ranges_from_the_fermi_level": {"−1.5 to 0 eV": 0.33, "−0.3 to 0 eV": 0.46, "0 to 0.3 eV": 0.32, "0 to 1.5 eV": 0.32}, "shares_at_the_fermi_level_percent": {"As 4p": 64, "Pd 4d": 12, "As 4s": 10, "Cu 3d": 10, "the rest": 4}, "states_at_the_fermi_level_per_eV_per_atom_of_its_element": {"Pd 4d": 0.43, "Cu 3d": 0.36, "As 4s": 0.062, "As 4p": 0.39}}, "structure": {"cell": {"a": 12.197, "b": 8.648, "c": 8.622, "beta": 134.88}, "sites": [["Pd", "4e", 0.25, 0.25, 0], ["Cu", "4f", 0.25, 0.25, 0.5], ["As", "4i", 0.1411, 0, 0.7831], ["As", "4i", 0.1449, 0, 0.4983], ["As", "8j", 0.0021, 0.3558, 0.1453], ["As", "8j", 0.1446, 0.3564, 0.6432]], "relaxed_in": "r²SCAN", "starting_structure": "a calculated one from the Alexandria database"}, "ground_state": {"method": "r²SCAN", "program": "our DFT code", "energy_above_hull_meV_per_atom": 49, "magnetic_order": "none"}, "notes_on_the_results": {"notes": ["Within 1.5 eV of the Fermi level the density of states, per eV and atom and averaged over about 0.1 eV, is highest (0.48) at −0.10 eV. It stays above half of that from −1.23 to +0.88 eV. Within 1.5 eV of the Fermi level it is lowest (0.072) at −1.45 eV."]}, "run_times": {"this_property": ["Our DFT code, r²SCAN single point with density of states (16 atoms, 6×6×6 k-mesh, 11×11×11 k-mesh for the density of states): 2.6 min on 16 vCPUs (Intel Xeon)."]}}